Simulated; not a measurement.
{"material": "amorphous SiO₂/largely crystalline HfO₂ with an oxide layer of 50% Cs and 50% Hg", "family": "dipole layers between amorphous silica and largely crystalline hafnia", "design": {"dopant": "Hg", "codopant": "Cs", "share": 50}, "added_cations_1e14_per_cm2": {"Cs": 3.63, "Hg": 3.63}, "method": "Learned potentials made this structure. NEP89 quenched the two films, and PET-MAD relaxed them, and then, with every mass set to 25 u, melted the middle of the stack at 5000 K, held it at 3200 K for 4.5 ps, cooled it to 1400 K in 9 ps and then to 100 K, and relaxed it. r²SCAN at 500 eV (PAW, Γ point, dipole correction) then relaxed it for up to 12 steps, towards 0.12 eV/Å. Atoms tagged 0 stayed where the potentials put them, and those tagged 2 moved as one body. The undoped stacks' and crystalline oxides' values were calculated beforehand in the DFT code, with the same PAW files. A threshold shift is the vacuum step of a blank, which is the same stack with a layer of HfO₂, less this stack's.", "check_against_measurements": "This method missed its check: for six elements, differences between mean shifts were 0.32 V off, where 0.25 was allowed and predicting no change gives 0.44. That supports a large change's direction, and not its size. The other quantities are unchecked. No measured shift was compared for Cs. No measured shift was compared for Hg.", "limits": "There is no silicon channel, gate metal or fixed charge, and the layer was put at the interface by hand. The potentials have no explicit long-range electrostatics. PET-MAD's energies favour large dipoles more than r²SCAN's do, so it probably exaggerates differences between layers. The slab's free faces can set its gap. The melt's height is fixed by an assumed volume for each oxide, which the added thickness mostly repeats.", "note": "This is one small glass. Its step scatters from glass to glass by 0.6 to 1.2 V, depending on the layer, so only the mean of many is a prediction. A state's shares are as the DFT code divides it among the atoms, and another division would give other shares.", "zero_of_the_shifts": "The blank only adds HfO₂ to HfO₂, which should shift nothing, yet its vacuum step lies 0.26 ± 0.05 V from that of the stack with no layer, for an unknown cause. So the zero of these shifts is unsure by about that much, and those from the blank were mostly more negative than the measured ones.", "threshold_shift_of_all_cells_V": {"mean": -1.656, "standard_error": 0.107, "cells": 99, "mean_from_the_stack_with_no_layer": -1.392}, "left_out_of_the_mean_because": "the gap was under 0.2 eV", "r2SCAN": {"vacuum_step_hafnia_less_silica_eV": 0.025, "slab_gap_eV": 0.001, "highest_filled_state_shares": {"Si": 0.01, "O": 0.94, "Hf": 0.03, "Cs": 0.0, "Hg": 0.03}, "lowest_empty_state_shares": {"Si": 0.02, "O": 0.87, "Hf": 0.02, "Cs": 0.01, "Hg": 0.08}, "threshold_shift_V": -1.265, "largest_force_left_eV_per_angstrom": 0.116, "dopants": {"Cs": {"effective_coordination_number": 7.48, "oxygen_bond_angstrom": 3.191, "share_of_its_oxygens_on_Si": 0.72, "share_of_its_oxygens_on_Hf": 0.38}, "Hg": {"effective_coordination_number": 2.11, "oxygen_bond_angstrom": 2.113, "share_of_its_oxygens_on_Si": 0.57, "share_of_its_oxygens_on_Hf": 0.43}}, "Si_O_Si_bridges": 44, "oxygens_on_one_Si": 8, "O_O_bonds": 0}, "structure_from_the_learned_potentials": {"cell_angstrom": [10.5, 10.5, 30.0], "elements": "Si Si O O O O Si Si O Si Si Si O O Si O O O O O Si Si Si O Si Si O O Si Si O Si O O O O O Si Si O O O O O O O O O O O Si O Si O O O Si O O O Si O O O O O O O O Si Si O O O O O Hf Hf Hf O O O Hf O O O O O Hf O Hf O Hf O O O O Hf O O Hf O Hf Hf Hf O O Hf Hf O Hf O O O O O Hf O O O O O Hf Hf Hf O Hf O Hf O O O O O O Hf O O O O O Hf O Hf Cs Hg Hg O Cs O Hg O O Cs O O Hg Cs", "tags": "11101110100010000010101010011111000100001110011001001010010111100110010111211111121212222121212112221222111211222212111221212112221111222222112111111111111111", "positions_angstrom": [[9.194, 8.374, 10.729], [8.523, 0.599, 9.362], [1.784, 5.692, 9.692], [2.651, 1.291, 7.381], [5.618, 7.116, 11.659], [8.412, 10.126, 14.196], [4.08, 6.723, 11.518], [8.625, 1.405, 6.272], [7.743, 5.674, 11.826], [2.862, 2.906, 7.312], [1.826, 6.92, 8.664], [10.411, 3.842, 6.222], [2.844, 2.109, 15.531], [6.499, 3.457, 7.545], [7.624, 4.631, 7.589], [4.256, 3.054, 6.39], [7.015, 5.874, 6.765], [8.949, 10.359, 5.849], [4.049, 5.278, 10.729], [7.37, 8.236, 5.723], [8.695, 8.63, 13.747], [3.783, 0.12, 7.419], [2.776, 4.496, 10.089], [3.461, 9.398, 6.387], [6.68, 6.527, 12.705], [7.291, 8.768, 8.93], [8.755, 1.414, 7.915], [9.583, 4.137, 10.899], [9.276, 2.67, 11.599], [8.688, 5.428, 10.502], [7.324, 7.769, 13.494], [2.38, 3.581, 14.946], [2.096, 7.242, 5.518], [6.136, 8.044, 8.039], [7.091, 1.838, 5.785], [1.278, 3.464, 13.742], [9.135, 4.276, 7.134], [0.604, 6.722, 6.006], [6.324, 7.329, 6.576], [3.176, 3.6, 8.77], [2.26, 10.322, 11.018], [9.505, 8.566, 12.289], [8.467, 1.752, 10.475], [7.843, 4.937, 9.153], [9.776, 2.42, 5.64], [7.594, 8.163, 10.371], [1.506, 8.41, 9.218], [1.421, 3.504, 6.805], [3.222, 7.095, 7.841], [9.618, 6.808, 10.309], [3.409, 7.758, 6.363], [8.639, 8.682, 7.97], [4.244, 5.737, 14.311], [4.869, 7.239, 5.854], [3.432, 7.932, 10.706], [10.0, 7.893, 5.74], [8.78, 8.806, 6.322], [2.815, 1.592, 12.835], [7.026, 10.352, 9.177], [5.843, 5.693, 13.848], [1.645, 2.566, 12.397], [3.754, 4.175, 14.25], [0.224, 1.973, 11.878], [5.224, 0.85, 7.194], [3.758, 9.966, 8.88], [2.17, 3.524, 11.18], [1.858, 4.462, 16.137], [0.204, 5.249, 5.385], [0.657, 6.54, 7.623], [2.701, 9.254, 10.005], [5.748, 2.313, 6.673], [9.472, 9.869, 10.003], [6.554, 2.68, 20.96], [3.791, 9.283, 20.671], [7.999, 2.562, 24.61], [1.205, 9.521, 20.958], [7.532, 6.072, 18.979], [5.034, 4.166, 20.484], [4.82, 7.481, 20.411], [8.564, 6.611, 17.408], [0.208, 10.055, 16.383], [2.749, 6.066, 24.603], [10.33, 7.96, 20.507], [10.441, 2.564, 24.552], [3.297, 7.59, 18.525], [8.001, 6.06, 24.605], [2.743, 9.565, 24.607], [10.395, 7.817, 22.596], [9.146, 7.814, 24.182], [1.323, 4.874, 18.667], [6.559, 9.561, 23.082], [1.112, 2.64, 20.995], [9.147, 0.811, 24.184], [0.726, 6.148, 20.961], [7.672, 4.308, 22.793], [6.347, 6.032, 20.954], [9.216, 9.898, 20.403], [3.893, 0.813, 24.183], [5.145, 0.812, 22.598], [7.674, 0.809, 22.796], [7.608, 2.715, 19.084], [5.146, 7.811, 22.596], [3.893, 7.814, 24.179], [3.895, 4.314, 24.184], [0.123, 0.89, 20.473], [6.28, 9.53, 20.995], [8.398, 2.818, 12.91], [1.31, 6.066, 23.076], [7.568, 9.371, 19.4], [9.531, 7.856, 14.861], [6.559, 6.06, 23.081], [7.673, 7.813, 22.794], [5.145, 4.312, 22.599], [10.396, 0.813, 22.597], [1.305, 0.584, 18.895], [10.442, 6.066, 24.55], [2.337, 6.078, 17.342], [8.036, 2.482, 17.137], [0.58, 8.268, 18.714], [2.423, 7.817, 22.788], [2.424, 0.816, 22.791], [8.817, 4.613, 19.607], [6.558, 2.559, 23.083], [9.896, 8.198, 16.853], [1.307, 9.566, 23.077], [6.27, 4.341, 18.805], [4.939, 0.646, 20.244], [10.437, 9.566, 24.552], [1.31, 2.565, 23.079], [2.748, 2.565, 24.608], [6.665, 0.786, 19.094], [1.081, 7.131, 16.44], [3.922, 0.086, 18.537], [8.283, 9.319, 17.565], [5.184, 9.561, 24.55], [9.146, 4.31, 24.18], [5.19, 2.561, 24.556], [5.192, 6.065, 24.556], [7.994, 9.562, 24.615], [2.424, 4.315, 22.793], [9.444, 2.187, 19.627], [0.24, 4.333, 20.18], [10.396, 4.311, 22.594], [2.473, 9.311, 19.166], [9.222, 4.665, 15.247], [4.615, 1.637, 14.068], [9.324, 0.984, 16.705], [4.074, 2.457, 20.174], [4.882, 1.592, 10.638], [3.499, 6.544, 13.046], [7.128, 1.283, 13.823], [3.904, 6.339, 15.751], [8.498, 7.509, 20.03], [5.618, 8.836, 16.212], [3.844, 5.756, 20.371], [6.165, 7.75, 18.909], [2.098, 1.46, 17.278], [1.682, 9.385, 13.732]]}, "structure_after_r2SCAN": {"cell_angstrom": [10.5, 10.5, 30.0], "elements": "Si Si O O O O Si Si O Si Si Si O O Si O O O O O Si Si Si O Si Si O O Si Si O Si O O O O O Si Si O O O O O O O O O O O Si O Si O O O Si O O O Si O O O O O O O O Si Si O O O O O Hf Hf Hf O O O Hf O O O O O Hf O Hf O Hf O O O O Hf O O Hf O Hf Hf Hf O O Hf Hf O Hf O O O O O Hf O O O O O Hf Hf Hf O Hf O Hf O O O O O O Hf O O O O O Hf O Hf Cs Hg Hg O Cs O Hg O O Cs O O Hg Cs", "tags": "11101110100010000010101010011111000100001110011001001010010111100110010111211111121212222121212112221222111211222212111221212112221111222222112111111111111111", "positions_angstrom": [[9.32, 8.375, 10.608], [8.552, 0.594, 9.348], [1.816, 5.706, 9.708], [2.651, 1.291, 7.381], [5.766, 7.167, 11.586], [8.696, 10.186, 13.999], [4.223, 6.784, 11.464], [8.625, 1.405, 6.272], [7.92, 5.709, 11.758], [2.862, 2.906, 7.312], [1.826, 6.92, 8.664], [10.411, 3.842, 6.222], [3.198, 2.151, 15.426], [6.499, 3.457, 7.545], [7.624, 4.631, 7.589], [4.256, 3.054, 6.39], [7.015, 5.874, 6.765], [8.949, 10.359, 5.849], [4.16, 5.388, 10.596], [7.37, 8.236, 5.723], [8.941, 8.668, 13.604], [3.783, 0.12, 7.419], [2.865, 4.547, 10.071], [3.461, 9.398, 6.387], [6.87, 6.597, 12.606], [7.291, 8.768, 8.93], [8.755, 1.414, 7.915], [9.718, 4.145, 10.755], [9.44, 2.697, 11.502], [8.803, 5.439, 10.408], [7.54, 7.833, 13.387], [2.663, 3.587, 14.84], [2.096, 7.242, 5.518], [6.136, 8.044, 8.039], [7.091, 1.838, 5.785], [1.518, 3.346, 13.7], [9.135, 4.276, 7.134], [0.604, 6.722, 6.006], [6.324, 7.329, 6.576], [3.176, 3.6, 8.77], [2.095, 10.352, 10.931], [9.731, 8.516, 12.15], [8.544, 1.751, 10.465], [7.843, 4.937, 9.153], [9.776, 2.42, 5.64], [7.694, 8.189, 10.358], [1.53, 8.397, 9.254], [1.421, 3.504, 6.805], [3.222, 7.095, 7.841], [9.706, 6.814, 10.138], [3.409, 7.758, 6.363], [8.639, 8.682, 7.97], [4.495, 5.723, 14.205], [4.869, 7.239, 5.854], [3.52, 8.047, 10.772], [10.0, 7.893, 5.74], [8.78, 8.806, 6.322], [2.994, 1.46, 12.656], [7.026, 10.352, 9.177], [6.076, 5.728, 13.741], [1.828, 2.502, 12.315], [3.998, 4.174, 14.079], [0.395, 2.011, 11.739], [5.224, 0.85, 7.194], [3.758, 9.966, 8.88], [2.393, 3.573, 11.219], [2.141, 4.498, 16.007], [0.204, 5.249, 5.385], [0.657, 6.54, 7.623], [2.722, 9.273, 9.997], [5.748, 2.313, 6.673], [9.549, 9.893, 9.922], [7.036, 2.751, 20.778], [4.233, 9.314, 20.507], [8.476, 2.587, 24.441], [1.65, 9.538, 20.778], [7.934, 6.089, 18.845], [5.485, 4.241, 20.334], [5.284, 7.536, 20.286], [8.952, 6.669, 17.239], [0.561, 10.053, 16.164], [3.226, 6.092, 24.435], [10.762, 7.978, 20.351], [10.918, 2.59, 24.384], [3.694, 7.645, 18.307], [8.478, 6.086, 24.436], [3.219, 9.591, 24.439], [10.871, 7.842, 22.428], [9.622, 7.839, 24.014], [1.732, 4.901, 18.534], [7.035, 9.587, 22.914], [1.576, 2.649, 20.808], [9.623, 0.836, 24.016], [1.153, 6.161, 20.778], [8.149, 4.334, 22.625], [6.81, 6.047, 20.768], [9.657, 9.91, 20.235], [4.37, 0.838, 24.014], [5.622, 0.837, 22.43], [8.151, 0.834, 22.628], [8.038, 2.74, 18.908], [5.622, 7.836, 22.427], [4.37, 7.84, 24.011], [4.372, 4.339, 24.016], [0.544, 0.916, 20.322], [6.721, 9.54, 20.817], [8.626, 2.881, 12.85], [1.786, 6.092, 22.908], [8.009, 9.384, 19.259], [9.797, 7.916, 14.722], [7.036, 6.086, 22.913], [8.15, 7.838, 22.626], [5.622, 4.337, 22.431], [10.873, 0.838, 22.428], [1.664, 0.556, 18.7], [10.918, 6.091, 24.381], [2.703, 6.134, 17.184], [8.441, 2.468, 16.944], [1.0, 8.268, 18.529], [2.9, 7.842, 22.62], [2.901, 0.841, 22.623], [9.242, 4.639, 19.398], [7.035, 2.584, 22.914], [10.295, 8.166, 16.701], [1.783, 9.591, 22.909], [6.697, 4.368, 18.632], [5.38, 0.644, 20.097], [10.914, 9.591, 24.384], [1.786, 2.59, 22.911], [3.224, 2.591, 24.44], [7.109, 0.811, 18.958], [1.471, 7.167, 16.196], [4.319, 0.156, 18.396], [8.716, 9.376, 17.381], [5.66, 9.587, 24.382], [9.623, 4.335, 24.012], [5.666, 2.587, 24.388], [5.668, 6.091, 24.387], [8.471, 9.587, 24.447], [2.9, 4.34, 22.625], [9.87, 2.232, 19.489], [0.646, 4.329, 20.05], [10.872, 4.336, 22.426], [2.896, 9.338, 19.018], [9.531, 4.728, 15.031], [4.823, 1.503, 13.951], [9.682, 0.973, 16.476], [4.568, 2.48, 20.095], [5.127, 1.823, 10.505], [3.693, 6.554, 13.0], [7.353, 1.323, 13.662], [4.233, 6.298, 15.671], [8.93, 7.531, 19.862], [5.922, 8.85, 16.108], [4.3, 5.822, 20.196], [6.598, 7.79, 18.751], [2.458, 1.488, 17.145], [1.965, 9.242, 13.654]]}, "run_times": ["melt and quench of 2 cells with the learned potential PET-MAD, 64 runs (158 atoms): 2,548 to 8,130 s each on 4 vCPUs (AMD EPYC, Intel Xeon).", "r²SCAN relaxation, 119 runs (158 atoms): 164 to 1,508 s each on 16 vCPUs (AMD EPYC, Intel Xeon).", "HSE06 single point, 3 runs (158 atoms): 474 to 675 s each on 16 vCPUs (AMD EPYC)."]}